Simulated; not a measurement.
{"formula": "MgCdTe2", "space_group": "P3m1", "property": "Seebeck coefficient against doping and temperature", "of": {"carriers": "holes"}, "method": {"name": "Boltzmann equation at a constant relaxation time, on HSE06's bands with spin–orbit coupling, as our own script fitted them to its levels and r²SCAN's", "program": "The DFT code and BoltzTraP2 26.3.1"}, "notes": ["BoltzTraP2 interpolated the bands from 96 k-points that symmetry leaves distinct, and misses further points near the edges by about 1 meV.", "Each mass is that of one parabolic band with as many holes and the same conductivity or Seebeck coefficient.", "The values without an axis are for grains of all orientations side by side.", "While one sign of carrier conducts, the coefficient depends on how the relaxation time changes with energy, and not on its length. The second set of values has scattering in proportion to the density of states, which in doped crystals missed measurements by more, nearly always falling short, and sometimes had the wrong sign.", "Doping only moves the Fermi level in the static crystal's bands, which is crude at 10²¹ per cm³. Phonon drag and polarons are left out, and whether the crystal can be so doped or so heated isn't calculated.", "The remaining notes are on the crystal's structure and ground state.", "The gap in r²SCAN+rVV10 is typically 20 to 30% too narrow, by our tests.", "With spin–orbit coupling a gap in r²SCAN+rVV10 is usually too narrow, so it needn't be nearer the real one than the gap without."], "caution": "Some of these results are doubtful; see the notes after them.", "structure": {"cell": {"a": 4.584, "c": 7.483}, "sites": [["Mg", "1a", 0, 0, 0], ["Cd", "1b", "1/3", "2/3", 0.4951], ["Te", "1a", 0, 0, 0.6266], ["Te", "1b", "1/3", "2/3", 0.1175]], "relaxed_in": "r²SCAN+rVV10", "starting_structure": "a calculated one from the Alexandria database"}, "values": {"net_doping_per_cm3": [1e+18, 1e+19, 1e+20, 1e+21], "seebeck_coefficient_microvolt_per_K": {"300 K": [428, 242, 116, 32], "600 K": [564, 370, 196, 63], "900 K": [634, 437, 249, 91]}, "seebeck_coefficient_with_scattering_by_density_of_states_microvolt_per_K": {"300 K": [340, 156, 47, 18], "600 K": [464, 271, 115, 36], "900 K": [542, 346, 170, 52]}, "seebeck_coefficient_by_axis_microvolt_per_K": {"a": {"300 K": [421, 234, 109, 31], "600 K": [556, 362, 191, 62], "900 K": [628, 431, 244, 90]}, "c": {"300 K": [486, 298, 147, 34], "600 K": [606, 409, 220, 67], "900 K": [658, 460, 266, 95]}}, "conductivity_over_relaxation_time_1e18_per_ohm_m_s": {"300 K": [0.049, 0.46, 3.6, 30], "600 K": [0.038, 0.38, 3.5, 29], "900 K": [0.034, 0.34, 3.3, 28]}, "conductivity_over_relaxation_time_by_axis_1e18_per_ohm_m_s": {"a": {"300 K": [0.066, 0.61, 4.5, 34], "600 K": [0.048, 0.47, 4.2, 33], "900 K": [0.041, 0.41, 3.9, 32]}, "c": {"300 K": [0.016, 0.16, 1.9, 20], "600 K": [0.019, 0.19, 2.0, 20], "900 K": [0.02, 0.2, 2.0, 19]}}, "fermi_level_below_the_valence_band_top_eV": {"300 K": [-0.06, 0.0, 0.1, 0.34], "600 K": [-0.2, -0.08, 0.06, 0.33], "900 K": [-0.36, -0.18, 0.01, 0.32]}, "conductivity_mass_in_electron_masses": {"300 K": [0.57, 0.61, 0.78, 0.95], "600 K": [0.74, 0.75, 0.81, 0.98], "900 K": [0.83, 0.83, 0.86, 1.0]}, "seebeck_mass_in_electron_masses": {"300 K": [0.6, 0.63, 0.93, 1.1], "600 K": [0.87, 0.88, 1.0, 1.1], "900 K": [0.99, 1.0, 1.0, 1.1]}, "highest_power_factor_over_relaxation_time_1e10_W_per_m_K2_s": {"300 K": 5.6, "600 K": 16, "900 K": 27}, "doping_at_that_power_factor_per_cm3": {"300 K": 2e+20, "600 K": 3e+20, "900 K": 4e+20}, "seebeck_coefficient_at_that_power_factor_microvolt_per_K": {"300 K": 83, "600 K": 127, "900 K": 146}, "with_a_coefficient_of_at_least_100_microvolt_per_K": {"highest_power_factor_over_relaxation_time_1e10_W_per_m_K2_s": {"300 K": 5.3}, "doping_at_that_power_factor_per_cm3": {"300 K": 2e+20}, "seebeck_coefficient_at_that_power_factor_microvolt_per_K": {"300 K": 100}}, "gap_of_these_bands_eV": 1.94}, "ground_state": {"method": "r²SCAN+rVV10", "program": "dft", "energy_above_hull_meV_per_atom": 4, "magnetic_order": "none"}, "notes_on_the_results": {"notes": ["The bands are r²SCAN's, corrected by a fit to HSE06's own levels at 54 k-points. Near the edges the fit misses a point that is left out of it by about 1 meV, on average.", "The bands have a gap of 1.94 eV, against a gap of 1.64 eV in r²SCAN with spin–orbit coupling.", "Within 0.3 eV of their top, the valence bands have maxima at Γ (one valley) and at Γ (one valley, 0.10 eV lower).", "The highest power factor is sought among the dopings of 10¹⁷ to 10²¹ per cm³ that give the coefficient the carriers' own sign, and leave the Fermi level within 0.5 eV of the gap. At 300 K its coefficient is under 100 μV/K in size, so the carriers' own conduction of heat would leave a poor thermoelectric."], "on_the_method": {"known_error": "In our only tests with gaps over 1 eV in r²SCAN, on three oxides and TiCoSb, whose gaps reach 2.2 eV, it fell short of all 14 measured coefficients, typically by a third."}}, "run_times": {"this_property": ["r²SCAN single point, 2 runs (4 atoms): 5 s (75 k-points) and 7 s (320 k-points) on 4 vCPUs (AMD EPYC).", "r²SCAN single point with band energies, 2 runs (4 atoms, 75 k-points): 5 s (bands at 7 k-points) and 9 s (bands at 68 k-points) on 4 vCPUs (AMD EPYC).", "r²SCAN+SOC single point with band energies, 5 runs (4 atoms, 75 k-points): from 11 s (bands at 9 k-points) to 27 s (bands at 47 k-points) on 4 vCPUs (AMD EPYC), summing to 89 s.", "Gaussian-process model of a hybrid's correction to the bands, 3 runs: 1 to 2 s each on 4 vCPUs (Intel Xeon), summing to 4 s.", "HSE06+SOC single point with band energies, 2 runs (4 atoms, 48 k-points, light settings): 94 s (bands at 20 k-points) and 1.7 min (bands at 25 k-points) on 16 vCPUs (AMD EPYC).", "BoltzTraP2, band interpolation and Boltzmann transport (4 atoms, 12 bands, 96 irreducible k-points): 17 s on 4 vCPUs (Intel Xeon).", "BoltzTraP2, band interpolation and search for valleys (4 atoms, 12 bands, 96 irreducible k-points): 12 s on 4 vCPUs (Intel Xeon).", "Together these used 62 vCPU-minutes."]}}